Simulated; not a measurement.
{"formula": "AgSnO(AsO4)", "space_group": "C2/c", "property": "point defect", "of": {"defect": "Sr on Ag's site"}, "method": {"name": "r²SCAN supercell at one k-point, searched from several starting structures in PBEsol, corrected for its size, and set against HSE06's band edges", "program": "VASP 6.6.1, with our DFT code for the band edges and the permittivity, and pydefect 0.10.1 for the correction"}, "notes": ["Charges from +1 to −1 were calculated, in a supercell of 80 atoms whose images lie 10.4 Å apart. There, at one mean-value k-point, away from Γ, VASP relaxed ten defect structures with PBEsol, and then, with r²SCAN, the best at each charge that the defect held. A relaxation stops, often at its first step in the second functional, once it is predicted to gain under 4 meV more in the first or 8 meV in the second, and that gain is counted. One that runs out of steps may have up to 50 meV left. The size correction (after Kumagai and Oba) uses a static permittivity of 9.2 to 11.6 by axis.", "Only the nearest neighbours are listed, so longer bonds may be left out.", "The remaining notes are on the crystal's structure and ground state.", "r²SCAN puts Cu's and Ag's filled d levels too high, so such a compound's gap is typically 0.8 to 1.5 eV too narrow, and can close."], "caution": "Some of these results are doubtful; see the notes after them.", "structure": {"cell": {"a": 6.998, "b": 9.05, "c": 7.32, "beta": 114.95}, "sites": [["Ag", "4e", 0, 0.3321, 0.25], ["Sn", "4a", 0, 0, 0], ["As", "4e", 0, 0.6819, 0.25], ["O", "4e", 0, 0.0788, 0.25], ["O", "8f", 0.1032, 0.2114, 0.6235], ["O", "8f", 0.1838, 0.4315, 0.9159]], "relaxed_in": "r²SCAN", "starting_structure": "a calculated one from the Alexandria database"}, "values": {"host_band_gap_eV": 2.3, "stable_charges": [1, 0], "transition_levels": [{"charges": "+1/0", "above_valence_band_eV": 2.25, "below_conduction_band_eV": 0.04, "kind": "shallow donor"}], "formation_energy_with_fermi_level_at_valence_band_top_eV": {"+1": -0.61, "0": 1.64}, "formation_energy_with_fermi_level_in_mid_gap_eV": 0.54, "growth_for_these_energies": {"chemical_potentials_from_elements_at_0_K_eV": {"Sr": -7.39, "Ag": 0.0}, "in_equilibrium_with": ["elemental Ag", "solid SnO₂ from the Materials Project", "solid SnAs₂O₇ (structure by analogy)", "solid Ag₃AsO₄ (structure by analogy)", "solid SrAs₂O₆ from the Materials Project"]}}, "ground_state": {"method": "r²SCAN", "program": "our DFT code", "energy_above_hull_meV_per_atom": 2, "magnetic_order": "none"}, "notes_on_the_results": {"notes": ["Aligned by the mean electrostatic potential, HSE06's valence-band top lies 0.92 eV below r²SCAN's, and its conduction-band bottom 0.35 eV above r²SCAN's, whose gap is 1.02 eV with the supercell's settings. These values leave out spin–orbit coupling, which narrows the ground state's gap by 0.05 eV. Unless it is said below, a deep level stays put while those edges move, so its depth changes by that edge's shift.", "The level (+1/0) is shallow: no deeper state of its electron was found by a search that began in PBEsol, and a hydrogen-like model with a calculated band mass of 0.32 free-electron masses binds it by roughly 0.043 eV.", "At a charge of +1, it has 7 O at 2.36 to 2.64 Å, where Ag had 7 O at 2.29 to 2.74 Å.", "By these energies the crystal can't form from O₂ at 1000 K and 1 bar (−1.10 eV for O), so, of the growths that its competing phases allow, the one that needs the least of that gas is taken, whether or not it is the best. These energies put the crystal 2 meV per atom above its competing phases of other formulas, which is within the functional's error, so it is taken as level with them, which narrows the chemical potentials' range or fixes them.", "At a charge of −1 the extra electrons spread widely from each of the search's usual starting structures that settled in PBEsol, whose conduction band lies too low. So four distorted starting structures were relaxed again at a k-point where that band lies 1.02 eV higher. None gave a settled structure with those electrons localised in the gap. A DX centre isn't ruled out.", "With the Fermi level less than 0.61 eV above the valence-band top its energy is below zero, so it would form until it had pushed the Fermi level back."], "on_the_method": {"known_error": "Twenty donors' levels were 0.15 eV from measured ones on average, but the seven deeper than 0.1 eV were 0.4 off and the worst 1.4; formation energies were 0.5 eV off for Schottky and Frenkel pairs, nearly all in halides, and a like calculation of neutral oxygen vacancies was 0.8 eV off."}}, "run_times": {"this_property": ["Our DFT code, r²SCAN single point (16 atoms, 45 k-points): 6 s on 4 vCPUs (AMD EPYC).", "Our DFT code, HSE06 single point with band energies (16 atoms, 84 k-points, bands at 2 k-points): 1.9 min on 16 vCPUs (AMD EPYC).", "Our DFT code, r²SCAN single point with band energies (16 atoms, 100 k-points, bands at 4 k-points): 13 s on 4 vCPUs (AMD EPYC).", "Our DFT code, r²SCAN DFPT Γ-point phonons, permittivity and Born charges with their ground state (16 atoms, 120 k-points, further k-points of its own for the field's response): 1.8 min on 16 vCPUs (AMD EPYC).", "pydefect, finite-size charge corrections, 9 runs: 1 to 3 s each on 4 vCPUs (AMD EPYC), summing to 18 s.", "Its runs, timed or not, include those on the perfect crystal, and any on an element, but not those behind its hull of competing phases."]}}